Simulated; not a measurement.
{"series": "Added H atoms in amorphous In–Sn–Zn oxide (In:Sn:Zn = 3:1:2)", "what_changes": "the site", "about": "These values are gathered from the members' own records, and the series may have further members that aren't given here. A pair of members is compared in the methods that have both. The methods disagree on it if two put it in opposite orders, each by more than any stated margin, and it's otherwise too close to tell if one is within that margin. Signs are counted likewise. A percentage is null where the mean size is within the margin. Agreement between methods doesn't show that they're right.", "quantities": [{"quantity": "the level (+1/−1) from the conduction edge, in eV", "methods_and_checks": ["Plane-wave PAW DFT, in periodic amorphous cells of 52 to 72 metal atoms that a learned potential quenched and r²SCAN relaxed. r²SCAN found the structures, and the hybrids are single points there. DD-PBE0 has 1/ε∞ of exact exchange, and HISS is a double range-separated hybrid. \"HSE06, relaxed\" is no single point, but has each structure converged again in HSE06. At each charge DFT relaxed starting structures about the site, and for a full shell that stayed there a learned potential proposed more. The lowest form at the site was taken, which needn't be the lowest in the cell. Where hops were searched, it then settled, step by step, into any lower minimum that it reaches with its electrons kept, either over less than 0.2 eV or, if that minimum is no hop away, by a way no higher than its lowest hop. Values are for the settled form unless they say otherwise. H was searched throughout one sphere, of radius 3.5 Å about an O, so its forms lie at different places. At +1 it's a hydroxyl. At −1 it was searched as H⁻ on metal, and separately as a hydroxyl beside two electrons that metals trap within 4.2 Å of the H, and a level takes the lower of those in each method unless it says otherwise. That second search mostly began by drawing two metals together as the O between them made way, or by making room for a lone pair on any Sn, Sb or Ge. It had no learned potential, hops or settling, so how fast its form arises is unknown, and charge 0 wasn't started from it. A formation energy has the Fermi level at the conduction edge, counts O from ½O₂ and H from ½H₂ at rest, and has Kumagai and Oba's correction for a charge's images. A level (q/q′) is the Fermi level at which those charges tie. Levels are counted from the same method's conduction edge in the perfect cell, with its atoms at rest, so a negative one is in the gap and a positive one in the band. A site that has no such form, as one that traps nothing, has no value. A random sample of defects was repeated, across some tens of amorphous oxides of In or Sn with various other cations. From each method's conduction edge, 136 levels lay on average 0.53 eV higher in r²SCAN than in the RPA with G₀W₀'s edge, and 0.38 higher in HSE06 (20 and 14% of G₀W₀'s gap). DD-PBE0's and HISS's differed from the RPA's by 2 and 4% of it (root mean squares), though their gaps are 19 and 23% wider. None of those was a one-electron level, or that of a hydroxyl's own search. Shallow forms may ionise in a larger cell. Nothing that this method gives for defects in this film has been checked against measurements. Against six measured amorphous oxides with Sn or Mg, HSE06's gaps were on average 31% too narrow, and HISS's and DD-PBE0's 12 and 15% off (root mean squares). What follows is of the same method in oxides of In, Ga and Zn alone. We found no measured thermodynamic level or formation energy of this defect in an amorphous film, so those and their trends with composition are unchecked. r²SCAN and HSE06 make H a shallow donor in crystalline ZnO, In₂O₃ and β-Ga₂O₃, as H or muonium is observed to be, while DD-PBE0 and HISS put its (+1/−1) level 0.3 eV under β-Ga₂O₃'s conduction edge. In dense amorphous InGaZnO₄ each method makes the lowest H⁺ stabler than the lowest H⁻ up to the conduction edge, in all eight cells, and in HSE06 no neutral atom was stable at any of 58 sites, as measured carriers and muons imply. A hydroxyl beside two trapped electrons, which was searched after that check, is stabler than the cell's lowest H⁺ at the edge in one of them in DD-PBE0 and HISS, and in none in r²SCAN or HSE06. With no bar set, H⁻'s filled level there (at the 50 or so sites where it stood out from the valence band) was on average 27% shallower in HSE06 than a measured state that grows with H but may be OH's, and 3 to 6% deeper in HISS and DD-PBE0. Five of hydrogen's harmonic wavenumbers in crystalline ZnO and In₂O₃ were 5.3% from measured ones in r²SCAN (root mean square, with the stretches' anharmonicity taken out), which just misses our bar of 5%. HSE06's gap of amorphous InGaZnO₄ is 21% under measured ones, and DD-PBE0's and HISS's are 8 to 9% over."], "members": [{"member": "cell 1, site 113", "r²SCAN": 0.78, "HSE06": 0.65, "DD-PBE0": 0.34, "HISS": 0.31, "HSE06, relaxed": 0.61}, {"member": "cell 1, site 123", "note": "Its trapped form is shallow in r²SCAN.", "r²SCAN": 1.3, "HSE06": 1.16, "DD-PBE0": 0.85, "HISS": 0.88, "HSE06, relaxed": 1.11}, {"member": "cell 1, site 71", "r²SCAN": 1.12, "HSE06": 0.94, "DD-PBE0": 0.64, "HISS": 0.55, "HSE06, relaxed": 0.92}, {"member": "cell 2, site 132", "note": "Its trapped form is shallow in r²SCAN.", "r²SCAN": 1.1, "HSE06": 0.85, "DD-PBE0": 0.54, "HISS": 0.47, "HSE06, relaxed": 0.79}, {"member": "cell 2, site 144", "note": "Its trapped form is shallow in r²SCAN.", "r²SCAN": 0.86, "HSE06": 0.65, "DD-PBE0": 0.34, "HISS": 0.26}, {"member": "cell 2, site 88", "note": "Its trapped form is shallow in r²SCAN.", "r²SCAN": 1.08, "HSE06": 0.92, "DD-PBE0": 0.61, "HISS": 0.6, "HSE06, relaxed": 0.87}, {"member": "cell 3, site 141", "note": "Its trapped form is shallow in r²SCAN.", "r²SCAN": 1.01, "HSE06": 0.9, "DD-PBE0": 0.6, "HISS": 0.7, "HSE06, relaxed": 0.85}, {"member": "cell 3, site 88", "note": "Its trapped form is shallow in r²SCAN.", "r²SCAN": 1.44, "HSE06": 1.24, "DD-PBE0": 0.94, "HISS": 0.88, "HSE06, relaxed": 1.19}, {"member": "cell 3, site 96", "note": "Its trapped form is shallow in r²SCAN.", "r²SCAN": 0.97, "HSE06": 0.75, "DD-PBE0": 0.45, "HISS": 0.44, "HSE06, relaxed": 0.7}, {"member": "cell 4, site 110", "note": "Its trapped form is shallow in r²SCAN.", "r²SCAN": 1.12, "HSE06": 0.91, "DD-PBE0": 0.6, "HISS": 0.55}, {"member": "cell 4, site 136", "note": "Its trapped form is shallow in r²SCAN.", "r²SCAN": 1.14, "HSE06": 0.92, "DD-PBE0": 0.61, "HISS": 0.51, "HSE06, relaxed": 0.86}, {"member": "cell 4, site 62", "r²SCAN": 0.88, "HSE06": 0.69, "DD-PBE0": 0.38, "HISS": 0.36, "HSE06, relaxed": 0.64}, {"member": "cell 5, site 111", "note": "Its trapped form is shallow in r²SCAN.", "r²SCAN": 0.98, "HSE06": 0.82, "DD-PBE0": 0.51, "HISS": 0.5, "HSE06, relaxed": 0.77}, {"member": "cell 5, site 127", "note": "Its trapped form is shallow in r²SCAN.", "r²SCAN": 1.07, "HSE06": 0.88, "DD-PBE0": 0.58, "HISS": 0.59, "HSE06, relaxed": 0.85}, {"member": "cell 5, site 93", "note": "Its trapped form is shallow in r²SCAN.", "r²SCAN": 0.98, "HSE06": 0.78, "DD-PBE0": 0.48, "HISS": 0.51, "HSE06, relaxed": 0.73}, {"member": "cell 6, site 104", "note": "Its trapped form is shallow in r²SCAN.", "r²SCAN": 0.99, "HSE06": 0.8, "DD-PBE0": 0.48, "HISS": 0.36, "HSE06, relaxed": 0.75}, {"member": "cell 6, site 115", "r²SCAN": 1.17, "HSE06": 1.04, "DD-PBE0": 0.73, "HISS": 0.69, "HSE06, relaxed": 0.99}, {"member": "cell 6, site 136", "r²SCAN": 1.23, "HSE06": 1.09, "DD-PBE0": 0.79, "HISS": 0.83, "HSE06, relaxed": 1.04}], "agreement": {"margin": 0.05, "all methods": {"on_each_member's_sign": {"agree": 18, "disagree": 0}, "on_each_pair's_order": {"agree": 99, "disagree": 8, "too_close_to_tell": 46}}, "HSE06 against r²SCAN": {"on_each_member's_sign": {"agree": 18, "disagree": 0}, "on_each_pair's_order": {"agree": 113, "disagree": 0, "too_close_to_tell": 40}, "mean_difference": -0.179, "mean_absolute_difference_as_percent_of_the_mean_size": 16.8, "mean_absolute_difference_in_changes_between_members_as_percent_of_their_mean_size": 24.4}, "DD-PBE0 against r²SCAN": {"on_each_member's_sign": {"agree": 18, "disagree": 0}, "on_each_pair's_order": {"agree": 115, "disagree": 1, "too_close_to_tell": 37}, "mean_difference": -0.486, "mean_absolute_difference_as_percent_of_the_mean_size": 45.5, "mean_absolute_difference_in_changes_between_members_as_percent_of_their_mean_size": 24.9}, "HISS against r²SCAN": {"on_each_member's_sign": {"agree": 18, "disagree": 0}, "on_each_pair's_order": {"agree": 101, "disagree": 8, "too_close_to_tell": 44}, "mean_difference": -0.513, "mean_absolute_difference_as_percent_of_the_mean_size": 48.0, "mean_absolute_difference_in_changes_between_members_as_percent_of_their_mean_size": 54.3}, "HSE06, relaxed against r²SCAN": {"on_each_member's_sign": {"agree": 16, "disagree": 0}, "on_each_pair's_order": {"agree": 90, "disagree": 1, "too_close_to_tell": 29}, "mean_difference": -0.223, "mean_absolute_difference_as_percent_of_the_mean_size": 20.7, "mean_absolute_difference_in_changes_between_members_as_percent_of_their_mean_size": 27.0}}}, {"quantity": "the level (+1/−1) from the conduction edge once each charge has made the most downhill of its lowest few hops, if any, in eV", "methods_and_checks": ["Plane-wave PAW DFT, in periodic amorphous cells of 52 to 72 metal atoms that a learned potential quenched and r²SCAN relaxed. r²SCAN found the structures, and the hybrids are single points there. DD-PBE0 has 1/ε∞ of exact exchange, and HISS is a double range-separated hybrid. \"HSE06, relaxed\" is no single point, but has each structure converged again in HSE06. At each charge DFT relaxed starting structures about the site, and for a full shell that stayed there a learned potential proposed more. The lowest form at the site was taken, which needn't be the lowest in the cell. Where hops were searched, it then settled, step by step, into any lower minimum that it reaches with its electrons kept, either over less than 0.2 eV or, if that minimum is no hop away, by a way no higher than its lowest hop. Values are for the settled form unless they say otherwise. H was searched throughout one sphere, of radius 3.5 Å about an O, so its forms lie at different places. At +1 it's a hydroxyl. At −1 it was searched as H⁻ on metal, and separately as a hydroxyl beside two electrons that metals trap within 4.2 Å of the H, and a level takes the lower of those in each method unless it says otherwise. That second search mostly began by drawing two metals together as the O between them made way, or by making room for a lone pair on any Sn, Sb or Ge. It had no learned potential, hops or settling, so how fast its form arises is unknown, and charge 0 wasn't started from it. A formation energy has the Fermi level at the conduction edge, counts O from ½O₂ and H from ½H₂ at rest, and has Kumagai and Oba's correction for a charge's images. A level (q/q′) is the Fermi level at which those charges tie. Levels are counted from the same method's conduction edge in the perfect cell, with its atoms at rest, so a negative one is in the gap and a positive one in the band. A site that has no such form, as one that traps nothing, has no value. A random sample of defects was repeated, across some tens of amorphous oxides of In or Sn with various other cations. From each method's conduction edge, 136 levels lay on average 0.53 eV higher in r²SCAN than in the RPA with G₀W₀'s edge, and 0.38 higher in HSE06 (20 and 14% of G₀W₀'s gap). DD-PBE0's and HISS's differed from the RPA's by 2 and 4% of it (root mean squares), though their gaps are 19 and 23% wider. None of those was a one-electron level, or that of a hydroxyl's own search. Shallow forms may ionise in a larger cell. Nothing that this method gives for defects in this film has been checked against measurements. Against six measured amorphous oxides with Sn or Mg, HSE06's gaps were on average 31% too narrow, and HISS's and DD-PBE0's 12 and 15% off (root mean squares). What follows is of the same method in oxides of In, Ga and Zn alone. We found no measured thermodynamic level or formation energy of this defect in an amorphous film, so those and their trends with composition are unchecked. r²SCAN and HSE06 make H a shallow donor in crystalline ZnO, In₂O₃ and β-Ga₂O₃, as H or muonium is observed to be, while DD-PBE0 and HISS put its (+1/−1) level 0.3 eV under β-Ga₂O₃'s conduction edge. In dense amorphous InGaZnO₄ each method makes the lowest H⁺ stabler than the lowest H⁻ up to the conduction edge, in all eight cells, and in HSE06 no neutral atom was stable at any of 58 sites, as measured carriers and muons imply. A hydroxyl beside two trapped electrons, which was searched after that check, is stabler than the cell's lowest H⁺ at the edge in one of them in DD-PBE0 and HISS, and in none in r²SCAN or HSE06. With no bar set, H⁻'s filled level there (at the 50 or so sites where it stood out from the valence band) was on average 27% shallower in HSE06 than a measured state that grows with H but may be OH's, and 3 to 6% deeper in HISS and DD-PBE0. Five of hydrogen's harmonic wavenumbers in crystalline ZnO and In₂O₃ were 5.3% from measured ones in r²SCAN (root mean square, with the stretches' anharmonicity taken out), which just misses our bar of 5%. HSE06's gap of amorphous InGaZnO₄ is 21% under measured ones, and DD-PBE0's and HISS's are 8 to 9% over."], "members": [{"member": "cell 1, site 113", "r²SCAN": 0.78, "HSE06": 0.65, "DD-PBE0": 0.34, "HISS": 0.31, "HSE06, relaxed": 0.61}, {"member": "cell 1, site 123", "note": "Its trapped form is shallow in r²SCAN.", "r²SCAN": 1.3, "HSE06": 1.16, "DD-PBE0": 0.85, "HISS": 0.88, "HSE06, relaxed": 1.11}, {"member": "cell 1, site 71", "r²SCAN": 1.12, "HSE06": 0.94, "DD-PBE0": 0.64, "HISS": 0.55, "HSE06, relaxed": 0.92}, {"member": "cell 2, site 132", "note": "Its trapped form is shallow in r²SCAN.", "r²SCAN": 1.1, "HSE06": 0.85, "DD-PBE0": 0.54, "HISS": 0.47, "HSE06, relaxed": 0.79}, {"member": "cell 2, site 144", "note": "Its trapped form is shallow in r²SCAN.", "r²SCAN": 0.96, "HSE06": 0.75, "DD-PBE0": 0.45, "HISS": 0.41}, {"member": "cell 2, site 88", "note": "Its trapped form is shallow in r²SCAN.", "r²SCAN": 1.08, "HSE06": 0.92, "DD-PBE0": 0.61, "HISS": 0.6, "HSE06, relaxed": 0.87}, {"member": "cell 3, site 141", "note": "Its trapped form is shallow in r²SCAN.", "r²SCAN": 1.01, "HSE06": 0.9, "DD-PBE0": 0.6, "HISS": 0.7, "HSE06, relaxed": 0.85}, {"member": "cell 3, site 88", "note": "Its trapped form is shallow in r²SCAN.", "r²SCAN": 1.44, "HSE06": 1.24, "DD-PBE0": 0.94, "HISS": 0.88, "HSE06, relaxed": 1.19}, {"member": "cell 3, site 96", "note": "Its trapped form is shallow in r²SCAN.", "r²SCAN": 0.97, "HSE06": 0.75, "DD-PBE0": 0.45, "HISS": 0.44, "HSE06, relaxed": 0.7}, {"member": "cell 4, site 110", "note": "Its trapped form is shallow in r²SCAN.", "r²SCAN": 1.12, "HSE06": 0.91, "DD-PBE0": 0.6, "HISS": 0.55}, {"member": "cell 4, site 136", "note": "Its trapped form is shallow in r²SCAN.", "r²SCAN": 1.14, "HSE06": 0.92, "DD-PBE0": 0.61, "HISS": 0.51, "HSE06, relaxed": 0.86}, {"member": "cell 4, site 62", "r²SCAN": 0.98, "HSE06": 0.83, "DD-PBE0": 0.52, "HISS": 0.55, "HSE06, relaxed": 0.78}, {"member": "cell 5, site 111", "note": "Its trapped form is shallow in r²SCAN.", "r²SCAN": 0.98, "HSE06": 0.82, "DD-PBE0": 0.51, "HISS": 0.5, "HSE06, relaxed": 0.77}, {"member": "cell 5, site 127", "note": "Its trapped form is shallow in r²SCAN.", "r²SCAN": 1.07, "HSE06": 0.88, "DD-PBE0": 0.58, "HISS": 0.59, "HSE06, relaxed": 0.85}, {"member": "cell 5, site 93", "note": "Its trapped form is shallow in r²SCAN.", "r²SCAN": 0.98, "HSE06": 0.78, "DD-PBE0": 0.48, "HISS": 0.51, "HSE06, relaxed": 0.73}, {"member": "cell 6, site 104", "note": "Its trapped form is shallow in r²SCAN.", "r²SCAN": 1.03, "HSE06": 0.82, "DD-PBE0": 0.51, "HISS": 0.44, "HSE06, relaxed": 0.77}, {"member": "cell 6, site 115", "r²SCAN": 1.19, "HSE06": 1.07, "DD-PBE0": 0.76, "HISS": 0.75, "HSE06, relaxed": 1.02}, {"member": "cell 6, site 136", "r²SCAN": 1.23, "HSE06": 1.09, "DD-PBE0": 0.79, "HISS": 0.83, "HSE06, relaxed": 1.04}], "agreement": {"margin": 0.05, "all methods": {"on_each_member's_sign": {"agree": 18, "disagree": 0}, "on_each_pair's_order": {"agree": 87, "disagree": 9, "too_close_to_tell": 57}}, "HSE06 against r²SCAN": {"on_each_member's_sign": {"agree": 18, "disagree": 0}, "on_each_pair's_order": {"agree": 105, "disagree": 0, "too_close_to_tell": 48}, "mean_difference": -0.178, "mean_absolute_difference_as_percent_of_the_mean_size": 16.4, "mean_absolute_difference_in_changes_between_members_as_percent_of_their_mean_size": 28.6}, "DD-PBE0 against r²SCAN": {"on_each_member's_sign": {"agree": 18, "disagree": 0}, "on_each_pair's_order": {"agree": 106, "disagree": 1, "too_close_to_tell": 46}, "mean_difference": -0.483, "mean_absolute_difference_as_percent_of_the_mean_size": 44.7, "mean_absolute_difference_in_changes_between_members_as_percent_of_their_mean_size": 28.6}, "HISS against r²SCAN": {"on_each_member's_sign": {"agree": 18, "disagree": 0}, "on_each_pair's_order": {"agree": 87, "disagree": 9, "too_close_to_tell": 57}, "mean_difference": -0.501, "mean_absolute_difference_as_percent_of_the_mean_size": 46.3, "mean_absolute_difference_in_changes_between_members_as_percent_of_their_mean_size": 59.5}, "HSE06, relaxed against r²SCAN": {"on_each_member's_sign": {"agree": 16, "disagree": 0}, "on_each_pair's_order": {"agree": 85, "disagree": 1, "too_close_to_tell": 34}, "mean_difference": -0.221, "mean_absolute_difference_as_percent_of_the_mean_size": 20.3, "mean_absolute_difference_in_changes_between_members_as_percent_of_their_mean_size": 29.6}}}, {"quantity": "the formation energy at charge +1, in eV", "methods_and_checks": ["Plane-wave PAW DFT, in periodic amorphous cells of 52 to 72 metal atoms that a learned potential quenched and r²SCAN relaxed. r²SCAN found the structures, and the hybrids are single points there. DD-PBE0 has 1/ε∞ of exact exchange, and HISS is a double range-separated hybrid. \"HSE06, relaxed\" is no single point, but has each structure converged again in HSE06. At each charge DFT relaxed starting structures about the site, and for a full shell that stayed there a learned potential proposed more. The lowest form at the site was taken, which needn't be the lowest in the cell. Where hops were searched, it then settled, step by step, into any lower minimum that it reaches with its electrons kept, either over less than 0.2 eV or, if that minimum is no hop away, by a way no higher than its lowest hop. Values are for the settled form unless they say otherwise. H was searched throughout one sphere, of radius 3.5 Å about an O, so its forms lie at different places. At +1 it's a hydroxyl. At −1 it was searched as H⁻ on metal, and separately as a hydroxyl beside two electrons that metals trap within 4.2 Å of the H, and a level takes the lower of those in each method unless it says otherwise. That second search mostly began by drawing two metals together as the O between them made way, or by making room for a lone pair on any Sn, Sb or Ge. It had no learned potential, hops or settling, so how fast its form arises is unknown, and charge 0 wasn't started from it. A formation energy has the Fermi level at the conduction edge, counts O from ½O₂ and H from ½H₂ at rest, and has Kumagai and Oba's correction for a charge's images. A level (q/q′) is the Fermi level at which those charges tie. Levels are counted from the same method's conduction edge in the perfect cell, with its atoms at rest, so a negative one is in the gap and a positive one in the band. A site that has no such form, as one that traps nothing, has no value. A random sample of defects was repeated, across some tens of amorphous oxides of In or Sn with various other cations. From each method's conduction edge, 136 levels lay on average 0.53 eV higher in r²SCAN than in the RPA with G₀W₀'s edge, and 0.38 higher in HSE06 (20 and 14% of G₀W₀'s gap). DD-PBE0's and HISS's differed from the RPA's by 2 and 4% of it (root mean squares), though their gaps are 19 and 23% wider. None of those was a one-electron level, or that of a hydroxyl's own search. Shallow forms may ionise in a larger cell. Nothing that this method gives for defects in this film has been checked against measurements. Against six measured amorphous oxides with Sn or Mg, HSE06's gaps were on average 31% too narrow, and HISS's and DD-PBE0's 12 and 15% off (root mean squares). What follows is of the same method in oxides of In, Ga and Zn alone. We found no measured thermodynamic level or formation energy of this defect in an amorphous film, so those and their trends with composition are unchecked. r²SCAN and HSE06 make H a shallow donor in crystalline ZnO, In₂O₃ and β-Ga₂O₃, as H or muonium is observed to be, while DD-PBE0 and HISS put its (+1/−1) level 0.3 eV under β-Ga₂O₃'s conduction edge. In dense amorphous InGaZnO₄ each method makes the lowest H⁺ stabler than the lowest H⁻ up to the conduction edge, in all eight cells, and in HSE06 no neutral atom was stable at any of 58 sites, as measured carriers and muons imply. A hydroxyl beside two trapped electrons, which was searched after that check, is stabler than the cell's lowest H⁺ at the edge in one of them in DD-PBE0 and HISS, and in none in r²SCAN or HSE06. With no bar set, H⁻'s filled level there (at the 50 or so sites where it stood out from the valence band) was on average 27% shallower in HSE06 than a measured state that grows with H but may be OH's, and 3 to 6% deeper in HISS and DD-PBE0. Five of hydrogen's harmonic wavenumbers in crystalline ZnO and In₂O₃ were 5.3% from measured ones in r²SCAN (root mean square, with the stretches' anharmonicity taken out), which just misses our bar of 5%. HSE06's gap of amorphous InGaZnO₄ is 21% under measured ones, and DD-PBE0's and HISS's are 8 to 9% over."], "members": [{"member": "cell 1, site 113", "note": "Its own metals are InSnZn.", "r²SCAN": -1.29, "HSE06": -1.17, "DD-PBE0": -0.86, "HISS": -0.9, "HSE06, relaxed": -1.12}, {"member": "cell 1, site 123", "note": "Its own metals are In2.", "r²SCAN": -1.5, "HSE06": -1.35, "DD-PBE0": -1.04, "HISS": -0.95, "HSE06, relaxed": -1.31}, {"member": "cell 1, site 71", "note": "Its own metals are In2Zn.", "r²SCAN": -1.27, "HSE06": -1.05, "DD-PBE0": -0.75, "HISS": -0.55, "HSE06, relaxed": -1.03}, {"member": "cell 2, site 132", "note": "Its own metals are In2.", "r²SCAN": -1.22, "HSE06": -1.08, "DD-PBE0": -0.78, "HISS": -0.72, "HSE06, relaxed": -1.03}, {"member": "cell 2, site 144", "note": "Its own metals are In2Sn.", "r²SCAN": -1.29, "HSE06": -1.12, "DD-PBE0": -0.82, "HISS": -0.72, "HSE06, relaxed": -1.08}, {"member": "cell 2, site 88", "note": "Its own metals are InSn.", "r²SCAN": -1.42, "HSE06": -1.3, "DD-PBE0": -0.99, "HISS": -1.0, "HSE06, relaxed": -1.25}, {"member": "cell 3, site 141", "note": "Its own metals are In2Zn.", "r²SCAN": -1.26, "HSE06": -1.1, "DD-PBE0": -0.8, "HISS": -0.78, "HSE06, relaxed": -1.06}, {"member": "cell 3, site 88", "note": "Its own metals are In2Zn.", "r²SCAN": -1.46, "HSE06": -1.32, "DD-PBE0": -1.02, "HISS": -0.99, "HSE06, relaxed": -1.27}, {"member": "cell 3, site 96", "note": "Its own metals are InSnZn.", "r²SCAN": -1.34, "HSE06": -1.28, "DD-PBE0": -0.98, "HISS": -1.03, "HSE06, relaxed": -1.24}, {"member": "cell 4, site 110", "note": "Its own metals are InSnZn.", "r²SCAN": -1.08, "HSE06": -0.98, "DD-PBE0": -0.67, "HISS": -0.66, "HSE06, relaxed": -0.95}, {"member": "cell 4, site 136", "note": "Its own metals are In2.", "r²SCAN": -1.3, "HSE06": -1.19, "DD-PBE0": -0.88, "HISS": -0.85, "HSE06, relaxed": -1.14}, {"member": "cell 4, site 62", "note": "Its own metals are InSnZn.", "r²SCAN": -0.97, "HSE06": -0.87, "DD-PBE0": -0.56, "HISS": -0.56, "HSE06, relaxed": -0.82}, {"member": "cell 5, site 111", "note": "Its own metals are SnZn2.", "r²SCAN": -1.19, "HSE06": -1.05, "DD-PBE0": -0.75, "HISS": -0.64, "HSE06, relaxed": -1.03}, {"member": "cell 5, site 127", "note": "Its own metals are In2Zn.", "r²SCAN": -1.16, "HSE06": -0.9, "DD-PBE0": -0.59, "HISS": -0.39, "HSE06, relaxed": -0.89}, {"member": "cell 5, site 93", "note": "Its own metals are In2Zn.", "r²SCAN": -1.42, "HSE06": -1.08, "DD-PBE0": -0.78, "HISS": -0.53, "HSE06, relaxed": -1.07}, {"member": "cell 6, site 104", "note": "Its own metals are InZn2.", "r²SCAN": -0.88, "HSE06": -0.75, "DD-PBE0": -0.45, "HISS": -0.42, "HSE06, relaxed": -0.71}, {"member": "cell 6, site 115", "note": "Its own metals are InZn2.", "r²SCAN": -1.25, "HSE06": -1.11, "DD-PBE0": -0.8, "HISS": -0.73, "HSE06, relaxed": -1.06}, {"member": "cell 6, site 136", "note": "Its own metals are In2Sn.", "r²SCAN": -1.39, "HSE06": -1.25, "DD-PBE0": -0.95, "HISS": -0.96, "HSE06, relaxed": -1.2}], "agreement": {"margin": 0.05, "all methods": {"on_each_member's_sign": {"agree": 18, "disagree": 0}, "on_each_pair's_order": {"agree": 94, "disagree": 14, "too_close_to_tell": 45}}, "HSE06 against r²SCAN": {"on_each_member's_sign": {"agree": 18, "disagree": 0}, "on_each_pair's_order": {"agree": 106, "disagree": 4, "too_close_to_tell": 43}, "mean_difference": 0.152, "mean_absolute_difference_as_percent_of_the_mean_size": 12.1, "mean_absolute_difference_in_changes_between_members_as_percent_of_their_mean_size": 35.5}, "DD-PBE0 against r²SCAN": {"on_each_member's_sign": {"agree": 18, "disagree": 0}, "on_each_pair's_order": {"agree": 105, "disagree": 4, "too_close_to_tell": 44}, "mean_difference": 0.457, "mean_absolute_difference_as_percent_of_the_mean_size": 36.2, "mean_absolute_difference_in_changes_between_members_as_percent_of_their_mean_size": 34.5}, "HISS against r²SCAN": {"on_each_member's_sign": {"agree": 18, "disagree": 0}, "on_each_pair's_order": {"agree": 97, "disagree": 14, "too_close_to_tell": 42}, "mean_difference": 0.517, "mean_absolute_difference_as_percent_of_the_mean_size": 41.0, "mean_absolute_difference_in_changes_between_members_as_percent_of_their_mean_size": 84.2}, "HSE06, relaxed against r²SCAN": {"on_each_member's_sign": {"agree": 18, "disagree": 0}, "on_each_pair's_order": {"agree": 106, "disagree": 3, "too_close_to_tell": 44}, "mean_difference": 0.191, "mean_absolute_difference_as_percent_of_the_mean_size": 15.1, "mean_absolute_difference_in_changes_between_members_as_percent_of_their_mean_size": 31.0}}}, {"quantity": "the formation energy at charge −1, in eV", "methods_and_checks": ["Plane-wave PAW DFT, in periodic amorphous cells of 52 to 72 metal atoms that a learned potential quenched and r²SCAN relaxed. r²SCAN found the structures, and the hybrids are single points there. DD-PBE0 has 1/ε∞ of exact exchange, and HISS is a double range-separated hybrid. \"HSE06, relaxed\" is no single point, but has each structure converged again in HSE06. At each charge DFT relaxed starting structures about the site, and for a full shell that stayed there a learned potential proposed more. The lowest form at the site was taken, which needn't be the lowest in the cell. Where hops were searched, it then settled, step by step, into any lower minimum that it reaches with its electrons kept, either over less than 0.2 eV or, if that minimum is no hop away, by a way no higher than its lowest hop. Values are for the settled form unless they say otherwise. H was searched throughout one sphere, of radius 3.5 Å about an O, so its forms lie at different places. At +1 it's a hydroxyl. At −1 it was searched as H⁻ on metal, and separately as a hydroxyl beside two electrons that metals trap within 4.2 Å of the H, and a level takes the lower of those in each method unless it says otherwise. That second search mostly began by drawing two metals together as the O between them made way, or by making room for a lone pair on any Sn, Sb or Ge. It had no learned potential, hops or settling, so how fast its form arises is unknown, and charge 0 wasn't started from it. A formation energy has the Fermi level at the conduction edge, counts O from ½O₂ and H from ½H₂ at rest, and has Kumagai and Oba's correction for a charge's images. A level (q/q′) is the Fermi level at which those charges tie. Levels are counted from the same method's conduction edge in the perfect cell, with its atoms at rest, so a negative one is in the gap and a positive one in the band. A site that has no such form, as one that traps nothing, has no value. A random sample of defects was repeated, across some tens of amorphous oxides of In or Sn with various other cations. From each method's conduction edge, 136 levels lay on average 0.53 eV higher in r²SCAN than in the RPA with G₀W₀'s edge, and 0.38 higher in HSE06 (20 and 14% of G₀W₀'s gap). DD-PBE0's and HISS's differed from the RPA's by 2 and 4% of it (root mean squares), though their gaps are 19 and 23% wider. None of those was a one-electron level, or that of a hydroxyl's own search. Shallow forms may ionise in a larger cell. Nothing that this method gives for defects in this film has been checked against measurements. Against six measured amorphous oxides with Sn or Mg, HSE06's gaps were on average 31% too narrow, and HISS's and DD-PBE0's 12 and 15% off (root mean squares). What follows is of the same method in oxides of In, Ga and Zn alone. We found no measured thermodynamic level or formation energy of this defect in an amorphous film, so those and their trends with composition are unchecked. r²SCAN and HSE06 make H a shallow donor in crystalline ZnO, In₂O₃ and β-Ga₂O₃, as H or muonium is observed to be, while DD-PBE0 and HISS put its (+1/−1) level 0.3 eV under β-Ga₂O₃'s conduction edge. In dense amorphous InGaZnO₄ each method makes the lowest H⁺ stabler than the lowest H⁻ up to the conduction edge, in all eight cells, and in HSE06 no neutral atom was stable at any of 58 sites, as measured carriers and muons imply. A hydroxyl beside two trapped electrons, which was searched after that check, is stabler than the cell's lowest H⁺ at the edge in one of them in DD-PBE0 and HISS, and in none in r²SCAN or HSE06. With no bar set, H⁻'s filled level there (at the 50 or so sites where it stood out from the valence band) was on average 27% shallower in HSE06 than a measured state that grows with H but may be OH's, and 3 to 6% deeper in HISS and DD-PBE0. Five of hydrogen's harmonic wavenumbers in crystalline ZnO and In₂O₃ were 5.3% from measured ones in r²SCAN (root mean square, with the stretches' anharmonicity taken out), which just misses our bar of 5%. HSE06's gap of amorphous InGaZnO₄ is 21% under measured ones, and DD-PBE0's and HISS's are 8 to 9% over."], "members": [{"member": "cell 1, site 113", "r²SCAN": 0.28, "HSE06": 0.13, "DD-PBE0": -0.19, "HISS": -0.28, "HSE06, relaxed": 0.11}, {"member": "cell 1, site 123", "note": "Its trapped form is shallow in r²SCAN.", "r²SCAN": 1.09, "HSE06": 0.97, "DD-PBE0": 0.67, "HISS": 0.82, "HSE06, relaxed": 0.91}, {"member": "cell 1, site 71", "r²SCAN": 0.97, "HSE06": 0.84, "DD-PBE0": 0.53, "HISS": 0.55, "HSE06, relaxed": 0.8}, {"member": "cell 2, site 132", "note": "Its trapped form is shallow in r²SCAN.", "r²SCAN": 0.98, "HSE06": 0.61, "DD-PBE0": 0.31, "HISS": 0.22, "HSE06, relaxed": 0.54}, {"member": "cell 2, site 144", "note": "Its trapped form is shallow in r²SCAN.", "r²SCAN": 0.44, "HSE06": 0.17, "DD-PBE0": -0.13, "HISS": -0.2}, {"member": "cell 2, site 88", "note": "Its trapped form is shallow in r²SCAN.", "r²SCAN": 0.75, "HSE06": 0.54, "DD-PBE0": 0.23, "HISS": 0.19, "HSE06, relaxed": 0.49}, {"member": "cell 3, site 141", "note": "Its trapped form is shallow in r²SCAN.", "r²SCAN": 0.76, "HSE06": 0.7, "DD-PBE0": 0.4, "HISS": 0.62, "HSE06, relaxed": 0.64}, {"member": "cell 3, site 88", "note": "Its trapped form is shallow in r²SCAN.", "r²SCAN": 1.42, "HSE06": 1.16, "DD-PBE0": 0.85, "HISS": 0.77, "HSE06, relaxed": 1.11}, {"member": "cell 3, site 96", "note": "Its trapped form is shallow in r²SCAN.", "r²SCAN": 0.59, "HSE06": 0.22, "DD-PBE0": -0.08, "HISS": -0.16, "HSE06, relaxed": 0.16}, {"member": "cell 4, site 110", "note": "Its trapped form is shallow in r²SCAN.", "r²SCAN": 1.16, "HSE06": 0.83, "DD-PBE0": 0.53, "HISS": 0.44}, {"member": "cell 4, site 136", "note": "Its trapped form is shallow in r²SCAN.", "r²SCAN": 0.98, "HSE06": 0.65, "DD-PBE0": 0.34, "HISS": 0.17, "HSE06, relaxed": 0.58}, {"member": "cell 4, site 62", "r²SCAN": 0.8, "HSE06": 0.51, "DD-PBE0": 0.2, "HISS": 0.15, "HSE06, relaxed": 0.47}, {"member": "cell 5, site 111", "note": "Its trapped form is shallow in r²SCAN.", "r²SCAN": 0.77, "HSE06": 0.59, "DD-PBE0": 0.28, "HISS": 0.36, "HSE06, relaxed": 0.52}, {"member": "cell 5, site 127", "note": "Its trapped form is shallow in r²SCAN.", "r²SCAN": 0.99, "HSE06": 0.85, "DD-PBE0": 0.56, "HISS": 0.8, "HSE06, relaxed": 0.8}, {"member": "cell 5, site 93", "note": "Its trapped form is shallow in r²SCAN.", "r²SCAN": 0.54, "HSE06": 0.47, "DD-PBE0": 0.18, "HISS": 0.48, "HSE06, relaxed": 0.4}, {"member": "cell 6, site 104", "note": "Its trapped form is shallow in r²SCAN.", "r²SCAN": 1.1, "HSE06": 0.84, "DD-PBE0": 0.52, "HISS": 0.31, "HSE06, relaxed": 0.79}, {"member": "cell 6, site 115", "r²SCAN": 1.09, "HSE06": 0.98, "DD-PBE0": 0.66, "HISS": 0.65, "HSE06, relaxed": 0.92}, {"member": "cell 6, site 136", "r²SCAN": 1.07, "HSE06": 0.93, "DD-PBE0": 0.62, "HISS": 0.7, "HSE06, relaxed": 0.88}], "agreement": {"margin": 0.05, "all methods": {"on_each_member's_sign": {"agree": 15, "disagree": 3}, "on_each_pair's_order": {"agree": 99, "disagree": 22, "too_close_to_tell": 32}}, "HSE06 against r²SCAN": {"on_each_member's_sign": {"agree": 18, "disagree": 0}, "on_each_pair's_order": {"agree": 120, "disagree": 4, "too_close_to_tell": 29}, "mean_difference": -0.211, "mean_absolute_difference_as_percent_of_the_mean_size": 24.0, "mean_absolute_difference_in_changes_between_members_as_percent_of_their_mean_size": 36.6}, "DD-PBE0 against r²SCAN": {"on_each_member's_sign": {"agree": 15, "disagree": 3}, "on_each_pair's_order": {"agree": 120, "disagree": 5, "too_close_to_tell": 28}, "mean_difference": -0.517, "mean_absolute_difference_as_percent_of_the_mean_size": 58.9, "mean_absolute_difference_in_changes_between_members_as_percent_of_their_mean_size": 37.0}, "HISS against r²SCAN": {"on_each_member's_sign": {"agree": 15, "disagree": 3}, "on_each_pair's_order": {"agree": 102, "disagree": 22, "too_close_to_tell": 29}, "mean_difference": -0.511, "mean_absolute_difference_as_percent_of_the_mean_size": 58.2, "mean_absolute_difference_in_changes_between_members_as_percent_of_their_mean_size": 83.8}, "HSE06, relaxed against r²SCAN": {"on_each_member's_sign": {"agree": 16, "disagree": 0}, "on_each_pair's_order": {"agree": 94, "disagree": 2, "too_close_to_tell": 24}, "mean_difference": -0.254, "mean_absolute_difference_as_percent_of_the_mean_size": 28.6, "mean_absolute_difference_in_changes_between_members_as_percent_of_their_mean_size": 39.3}}}, {"quantity": "the level (+1/−1) from the conduction edge with H⁻ alone at −1, in eV", "methods_and_checks": ["Plane-wave PAW DFT, in periodic amorphous cells of 52 to 72 metal atoms that a learned potential quenched and r²SCAN relaxed. r²SCAN found the structures, and the hybrids are single points there. DD-PBE0 has 1/ε∞ of exact exchange, and HISS is a double range-separated hybrid. \"HSE06, relaxed\" is no single point, but has each structure converged again in HSE06. At each charge DFT relaxed starting structures about the site, and for a full shell that stayed there a learned potential proposed more. The lowest form at the site was taken, which needn't be the lowest in the cell. Where hops were searched, it then settled, step by step, into any lower minimum that it reaches with its electrons kept, either over less than 0.2 eV or, if that minimum is no hop away, by a way no higher than its lowest hop. Values are for the settled form unless they say otherwise. H was searched throughout one sphere, of radius 3.5 Å about an O, so its forms lie at different places. At +1 it's a hydroxyl. At −1 it was searched as H⁻ on metal, and separately as a hydroxyl beside two electrons that metals trap within 4.2 Å of the H, and a level takes the lower of those in each method unless it says otherwise. That second search mostly began by drawing two metals together as the O between them made way, or by making room for a lone pair on any Sn, Sb or Ge. It had no learned potential, hops or settling, so how fast its form arises is unknown, and charge 0 wasn't started from it. A formation energy has the Fermi level at the conduction edge, counts O from ½O₂ and H from ½H₂ at rest, and has Kumagai and Oba's correction for a charge's images. A level (q/q′) is the Fermi level at which those charges tie. Levels are counted from the same method's conduction edge in the perfect cell, with its atoms at rest, so a negative one is in the gap and a positive one in the band. A site that has no such form, as one that traps nothing, has no value. A random sample of defects was repeated, across some tens of amorphous oxides of In or Sn with various other cations. From each method's conduction edge, 136 levels lay on average 0.53 eV higher in r²SCAN than in the RPA with G₀W₀'s edge, and 0.38 higher in HSE06 (20 and 14% of G₀W₀'s gap). DD-PBE0's and HISS's differed from the RPA's by 2 and 4% of it (root mean squares), though their gaps are 19 and 23% wider. None of those was a one-electron level, or that of a hydroxyl's own search. Shallow forms may ionise in a larger cell. Nothing that this method gives for defects in this film has been checked against measurements. Against six measured amorphous oxides with Sn or Mg, HSE06's gaps were on average 31% too narrow, and HISS's and DD-PBE0's 12 and 15% off (root mean squares). What follows is of the same method in oxides of In, Ga and Zn alone. We found no measured thermodynamic level or formation energy of this defect in an amorphous film, so those and their trends with composition are unchecked. r²SCAN and HSE06 make H a shallow donor in crystalline ZnO, In₂O₃ and β-Ga₂O₃, as H or muonium is observed to be, while DD-PBE0 and HISS put its (+1/−1) level 0.3 eV under β-Ga₂O₃'s conduction edge. In dense amorphous InGaZnO₄ each method makes the lowest H⁺ stabler than the lowest H⁻ up to the conduction edge, in all eight cells, and in HSE06 no neutral atom was stable at any of 58 sites, as measured carriers and muons imply. A hydroxyl beside two trapped electrons, which was searched after that check, is stabler than the cell's lowest H⁺ at the edge in one of them in DD-PBE0 and HISS, and in none in r²SCAN or HSE06. With no bar set, H⁻'s filled level there (at the 50 or so sites where it stood out from the valence band) was on average 27% shallower in HSE06 than a measured state that grows with H but may be OH's, and 3 to 6% deeper in HISS and DD-PBE0. Five of hydrogen's harmonic wavenumbers in crystalline ZnO and In₂O₃ were 5.3% from measured ones in r²SCAN (root mean square, with the stretches' anharmonicity taken out), which just misses our bar of 5%. HSE06's gap of amorphous InGaZnO₄ is 21% under measured ones, and DD-PBE0's and HISS's are 8 to 9% over."], "members": [{"member": "cell 1, site 113", "r²SCAN": 1.5, "HSE06": 1.34, "DD-PBE0": 1.04, "HISS": 0.99, "HSE06, relaxed": 1.3}, {"member": "cell 1, site 123", "r²SCAN": 1.52, "HSE06": 1.38, "DD-PBE0": 1.07, "HISS": 0.97, "HSE06, relaxed": 1.34}, {"member": "cell 1, site 71", "r²SCAN": 1.31, "HSE06": 1.12, "DD-PBE0": 0.81, "HISS": 0.63, "HSE06, relaxed": 1.09}, {"member": "cell 2, site 132", "r²SCAN": 1.41, "HSE06": 1.31, "DD-PBE0": 1.0, "HISS": 0.94, "HSE06, relaxed": 1.28}, {"member": "cell 2, site 144", "r²SCAN": 1.29, "HSE06": 1.11, "DD-PBE0": 0.8, "HISS": 0.67, "HSE06, relaxed": 1.06}, {"member": "cell 2, site 88", "r²SCAN": 1.53, "HSE06": 1.42, "DD-PBE0": 1.11, "HISS": 1.08, "HSE06, relaxed": 1.36}, {"member": "cell 3, site 141", "r²SCAN": 1.29, "HSE06": 1.16, "DD-PBE0": 0.85, "HISS": 0.78, "HSE06, relaxed": 1.11}, {"member": "cell 3, site 88", "r²SCAN": 1.67, "HSE06": 1.5, "DD-PBE0": 1.2, "HISS": 1.13, "HSE06, relaxed": 1.46}, {"member": "cell 3, site 96", "r²SCAN": 1.41, "HSE06": 1.38, "DD-PBE0": 1.07, "HISS": 1.12, "HSE06, relaxed": 1.33}, {"member": "cell 4, site 110", "r²SCAN": 1.21, "HSE06": 1.06, "DD-PBE0": 0.75, "HISS": 0.64, "HSE06, relaxed": 1.03}, {"member": "cell 4, site 136", "r²SCAN": 1.24, "HSE06": 1.15, "DD-PBE0": 0.84, "HISS": 0.78, "HSE06, relaxed": 1.1}, {"member": "cell 4, site 62", "r²SCAN": 1.18, "HSE06": 1.08, "DD-PBE0": 0.77, "HISS": 0.77, "HSE06, relaxed": 1.04}, {"member": "cell 5, site 111", "r²SCAN": 1.44, "HSE06": 1.36, "DD-PBE0": 1.05, "HISS": 1.0, "HSE06, relaxed": 1.32}, {"member": "cell 5, site 127", "r²SCAN": 1.23, "HSE06": 1.06, "DD-PBE0": 0.75, "HISS": 0.61, "HSE06, relaxed": 1.03}, {"member": "cell 5, site 93", "r²SCAN": 1.45, "HSE06": 1.31, "DD-PBE0": 1.0, "HISS": 0.96, "HSE06, relaxed": 1.28}, {"member": "cell 6, site 104", "r²SCAN": 1.07, "HSE06": 0.88, "DD-PBE0": 0.56, "HISS": 0.39, "HSE06, relaxed": 0.83}, {"member": "cell 6, site 115", "r²SCAN": 1.2, "HSE06": 1.07, "DD-PBE0": 0.76, "HISS": 0.69, "HSE06, relaxed": 1.03}, {"member": "cell 6, site 136", "r²SCAN": 1.56, "HSE06": 1.47, "DD-PBE0": 1.16, "HISS": 1.14, "HSE06, relaxed": 1.43}], "agreement": {"margin": 0.05, "all methods": {"on_each_member's_sign": {"agree": 18, "disagree": 0}, "on_each_pair's_order": {"agree": 103, "disagree": 6, "too_close_to_tell": 44}}, "HSE06 against r²SCAN": {"on_each_member's_sign": {"agree": 18, "disagree": 0}, "on_each_pair's_order": {"agree": 113, "disagree": 0, "too_close_to_tell": 40}, "mean_difference": -0.131, "mean_absolute_difference_as_percent_of_the_mean_size": 9.6, "mean_absolute_difference_in_changes_between_members_as_percent_of_their_mean_size": 26.9}, "DD-PBE0 against r²SCAN": {"on_each_member's_sign": {"agree": 18, "disagree": 0}, "on_each_pair's_order": {"agree": 113, "disagree": 0, "too_close_to_tell": 40}, "mean_difference": -0.44, "mean_absolute_difference_as_percent_of_the_mean_size": 32.3, "mean_absolute_difference_in_changes_between_members_as_percent_of_their_mean_size": 26.9}, "HISS against r²SCAN": {"on_each_member's_sign": {"agree": 18, "disagree": 0}, "on_each_pair's_order": {"agree": 105, "disagree": 6, "too_close_to_tell": 42}, "mean_difference": -0.512, "mean_absolute_difference_as_percent_of_the_mean_size": 37.6, "mean_absolute_difference_in_changes_between_members_as_percent_of_their_mean_size": 60.5}, "HSE06, relaxed against r²SCAN": {"on_each_member's_sign": {"agree": 18, "disagree": 0}, "on_each_pair's_order": {"agree": 113, "disagree": 0, "too_close_to_tell": 40}, "mean_difference": -0.172, "mean_absolute_difference_as_percent_of_the_mean_size": 12.6, "mean_absolute_difference_in_changes_between_members_as_percent_of_their_mean_size": 26.0}}}, {"quantity": "the formation energy at charge −1 with H⁻ alone, in eV", "methods_and_checks": ["Plane-wave PAW DFT, in periodic amorphous cells of 52 to 72 metal atoms that a learned potential quenched and r²SCAN relaxed. r²SCAN found the structures, and the hybrids are single points there. DD-PBE0 has 1/ε∞ of exact exchange, and HISS is a double range-separated hybrid. \"HSE06, relaxed\" is no single point, but has each structure converged again in HSE06. At each charge DFT relaxed starting structures about the site, and for a full shell that stayed there a learned potential proposed more. The lowest form at the site was taken, which needn't be the lowest in the cell. Where hops were searched, it then settled, step by step, into any lower minimum that it reaches with its electrons kept, either over less than 0.2 eV or, if that minimum is no hop away, by a way no higher than its lowest hop. Values are for the settled form unless they say otherwise. H was searched throughout one sphere, of radius 3.5 Å about an O, so its forms lie at different places. At +1 it's a hydroxyl. At −1 it was searched as H⁻ on metal, and separately as a hydroxyl beside two electrons that metals trap within 4.2 Å of the H, and a level takes the lower of those in each method unless it says otherwise. That second search mostly began by drawing two metals together as the O between them made way, or by making room for a lone pair on any Sn, Sb or Ge. It had no learned potential, hops or settling, so how fast its form arises is unknown, and charge 0 wasn't started from it. A formation energy has the Fermi level at the conduction edge, counts O from ½O₂ and H from ½H₂ at rest, and has Kumagai and Oba's correction for a charge's images. A level (q/q′) is the Fermi level at which those charges tie. Levels are counted from the same method's conduction edge in the perfect cell, with its atoms at rest, so a negative one is in the gap and a positive one in the band. A site that has no such form, as one that traps nothing, has no value. A random sample of defects was repeated, across some tens of amorphous oxides of In or Sn with various other cations. From each method's conduction edge, 136 levels lay on average 0.53 eV higher in r²SCAN than in the RPA with G₀W₀'s edge, and 0.38 higher in HSE06 (20 and 14% of G₀W₀'s gap). DD-PBE0's and HISS's differed from the RPA's by 2 and 4% of it (root mean squares), though their gaps are 19 and 23% wider. None of those was a one-electron level, or that of a hydroxyl's own search. Shallow forms may ionise in a larger cell. Nothing that this method gives for defects in this film has been checked against measurements. Against six measured amorphous oxides with Sn or Mg, HSE06's gaps were on average 31% too narrow, and HISS's and DD-PBE0's 12 and 15% off (root mean squares). What follows is of the same method in oxides of In, Ga and Zn alone. We found no measured thermodynamic level or formation energy of this defect in an amorphous film, so those and their trends with composition are unchecked. r²SCAN and HSE06 make H a shallow donor in crystalline ZnO, In₂O₃ and β-Ga₂O₃, as H or muonium is observed to be, while DD-PBE0 and HISS put its (+1/−1) level 0.3 eV under β-Ga₂O₃'s conduction edge. In dense amorphous InGaZnO₄ each method makes the lowest H⁺ stabler than the lowest H⁻ up to the conduction edge, in all eight cells, and in HSE06 no neutral atom was stable at any of 58 sites, as measured carriers and muons imply. A hydroxyl beside two trapped electrons, which was searched after that check, is stabler than the cell's lowest H⁺ at the edge in one of them in DD-PBE0 and HISS, and in none in r²SCAN or HSE06. With no bar set, H⁻'s filled level there (at the 50 or so sites where it stood out from the valence band) was on average 27% shallower in HSE06 than a measured state that grows with H but may be OH's, and 3 to 6% deeper in HISS and DD-PBE0. Five of hydrogen's harmonic wavenumbers in crystalline ZnO and In₂O₃ were 5.3% from measured ones in r²SCAN (root mean square, with the stretches' anharmonicity taken out), which just misses our bar of 5%. HSE06's gap of amorphous InGaZnO₄ is 21% under measured ones, and DD-PBE0's and HISS's are 8 to 9% over."], "members": [{"member": "cell 1, site 113", "note": "Its own metals are In.", "r²SCAN": 1.71, "HSE06": 1.52, "DD-PBE0": 1.21, "HISS": 1.07, "HSE06, relaxed": 1.49}, {"member": "cell 1, site 123", "note": "Its own metals are InZn.", "r²SCAN": 1.54, "HSE06": 1.42, "DD-PBE0": 1.1, "HISS": 0.99, "HSE06, relaxed": 1.37}, {"member": "cell 1, site 71", "note": "Its own metals are In2.", "r²SCAN": 1.35, "HSE06": 1.19, "DD-PBE0": 0.88, "HISS": 0.71, "HSE06, relaxed": 1.15}, {"member": "cell 2, site 132", "note": "Its own metals are InZn.", "r²SCAN": 1.6, "HSE06": 1.54, "DD-PBE0": 1.23, "HISS": 1.17, "HSE06, relaxed": 1.52}, {"member": "cell 2, site 144", "note": "Its own metals are In2.", "r²SCAN": 1.3, "HSE06": 1.1, "DD-PBE0": 0.78, "HISS": 0.62, "HSE06, relaxed": 1.05}, {"member": "cell 2, site 88", "note": "Its own metals are SnZn.", "r²SCAN": 1.65, "HSE06": 1.53, "DD-PBE0": 1.22, "HISS": 1.15, "HSE06, relaxed": 1.48}, {"member": "cell 3, site 141", "note": "Its own metals are Zn2.", "r²SCAN": 1.33, "HSE06": 1.21, "DD-PBE0": 0.89, "HISS": 0.77, "HSE06, relaxed": 1.16}, {"member": "cell 3, site 88", "note": "Its own metals are In3.", "r²SCAN": 1.87, "HSE06": 1.68, "DD-PBE0": 1.37, "HISS": 1.27, "HSE06, relaxed": 1.65}, {"member": "cell 3, site 96", "note": "Its own metals are InZn.", "r²SCAN": 1.48, "HSE06": 1.47, "DD-PBE0": 1.15, "HISS": 1.2, "HSE06, relaxed": 1.43}, {"member": "cell 4, site 110", "note": "Its own metals are In2.", "r²SCAN": 1.34, "HSE06": 1.14, "DD-PBE0": 0.82, "HISS": 0.62, "HSE06, relaxed": 1.11}, {"member": "cell 4, site 136", "note": "Its own metals are InSn.", "r²SCAN": 1.19, "HSE06": 1.1, "DD-PBE0": 0.79, "HISS": 0.71, "HSE06, relaxed": 1.06}, {"member": "cell 4, site 62", "note": "Its own metals are InSn.", "r²SCAN": 1.38, "HSE06": 1.3, "DD-PBE0": 0.99, "HISS": 0.97, "HSE06, relaxed": 1.27}, {"member": "cell 5, site 111", "note": "Its own metals are In2.", "r²SCAN": 1.69, "HSE06": 1.66, "DD-PBE0": 1.35, "HISS": 1.37, "HSE06, relaxed": 1.61}, {"member": "cell 5, site 127", "note": "Its own metals are Zn2.", "r²SCAN": 1.3, "HSE06": 1.21, "DD-PBE0": 0.9, "HISS": 0.83, "HSE06, relaxed": 1.17}, {"member": "cell 5, site 93", "note": "Its own metals are In2.", "r²SCAN": 1.49, "HSE06": 1.54, "DD-PBE0": 1.23, "HISS": 1.39, "HSE06, relaxed": 1.49}, {"member": "cell 6, site 104", "note": "Its own metals are SnZn.", "r²SCAN": 1.25, "HSE06": 1.0, "DD-PBE0": 0.68, "HISS": 0.36, "HSE06, relaxed": 0.96}, {"member": "cell 6, site 115", "note": "Its own metals are InZn.", "r²SCAN": 1.15, "HSE06": 1.04, "DD-PBE0": 0.73, "HISS": 0.65, "HSE06, relaxed": 1.0}, {"member": "cell 6, site 136", "note": "Its own metals are InSn.", "r²SCAN": 1.73, "HSE06": 1.69, "DD-PBE0": 1.37, "HISS": 1.32, "HSE06, relaxed": 1.65}], "agreement": {"margin": 0.05, "all methods": {"on_each_member's_sign": {"agree": 18, "disagree": 0}, "on_each_pair's_order": {"agree": 108, "disagree": 14, "too_close_to_tell": 31}}, "HSE06 against r²SCAN": {"on_each_member's_sign": {"agree": 18, "disagree": 0}, "on_each_pair's_order": {"agree": 117, "disagree": 1, "too_close_to_tell": 35}, "mean_difference": -0.112, "mean_absolute_difference_as_percent_of_the_mean_size": 8.0, "mean_absolute_difference_in_changes_between_members_as_percent_of_their_mean_size": 37.1}, "DD-PBE0 against r²SCAN": {"on_each_member's_sign": {"agree": 18, "disagree": 0}, "on_each_pair's_order": {"agree": 117, "disagree": 1, "too_close_to_tell": 35}, "mean_difference": -0.426, "mean_absolute_difference_as_percent_of_the_mean_size": 29.1, "mean_absolute_difference_in_changes_between_members_as_percent_of_their_mean_size": 37.8}, "HISS against r²SCAN": {"on_each_member's_sign": {"agree": 18, "disagree": 0}, "on_each_pair's_order": {"agree": 108, "disagree": 14, "too_close_to_tell": 31}, "mean_difference": -0.51, "mean_absolute_difference_as_percent_of_the_mean_size": 34.8, "mean_absolute_difference_in_changes_between_members_as_percent_of_their_mean_size": 83.8}, "HSE06, relaxed against r²SCAN": {"on_each_member's_sign": {"agree": 18, "disagree": 0}, "on_each_pair's_order": {"agree": 116, "disagree": 2, "too_close_to_tell": 35}, "mean_difference": -0.152, "mean_absolute_difference_as_percent_of_the_mean_size": 10.4, "mean_absolute_difference_in_changes_between_members_as_percent_of_their_mean_size": 36.7}}}, {"quantity": "the energy at charge −1 of the hydroxyl beside trapped electrons, over H⁻'s, in eV", "methods_and_checks": ["Plane-wave PAW DFT, in periodic amorphous cells of 52 to 72 metal atoms that a learned potential quenched and r²SCAN relaxed. r²SCAN found the structures, and the hybrids are single points there. DD-PBE0 has 1/ε∞ of exact exchange, and HISS is a double range-separated hybrid. \"HSE06, relaxed\" is no single point, but has each structure converged again in HSE06. At each charge DFT relaxed starting structures about the site, and for a full shell that stayed there a learned potential proposed more. The lowest form at the site was taken, which needn't be the lowest in the cell. Where hops were searched, it then settled, step by step, into any lower minimum that it reaches with its electrons kept, either over less than 0.2 eV or, if that minimum is no hop away, by a way no higher than its lowest hop. Values are for the settled form unless they say otherwise. H was searched throughout one sphere, of radius 3.5 Å about an O, so its forms lie at different places. At +1 it's a hydroxyl. At −1 it was searched as H⁻ on metal, and separately as a hydroxyl beside two electrons that metals trap within 4.2 Å of the H, and a level takes the lower of those in each method unless it says otherwise. That second search mostly began by drawing two metals together as the O between them made way, or by making room for a lone pair on any Sn, Sb or Ge. It had no learned potential, hops or settling, so how fast its form arises is unknown, and charge 0 wasn't started from it. A formation energy has the Fermi level at the conduction edge, counts O from ½O₂ and H from ½H₂ at rest, and has Kumagai and Oba's correction for a charge's images. A level (q/q′) is the Fermi level at which those charges tie. Levels are counted from the same method's conduction edge in the perfect cell, with its atoms at rest, so a negative one is in the gap and a positive one in the band. A site that has no such form, as one that traps nothing, has no value. A random sample of defects was repeated, across some tens of amorphous oxides of In or Sn with various other cations. From each method's conduction edge, 136 levels lay on average 0.53 eV higher in r²SCAN than in the RPA with G₀W₀'s edge, and 0.38 higher in HSE06 (20 and 14% of G₀W₀'s gap). DD-PBE0's and HISS's differed from the RPA's by 2 and 4% of it (root mean squares), though their gaps are 19 and 23% wider. None of those was a one-electron level, or that of a hydroxyl's own search. Shallow forms may ionise in a larger cell. Nothing that this method gives for defects in this film has been checked against measurements. Against six measured amorphous oxides with Sn or Mg, HSE06's gaps were on average 31% too narrow, and HISS's and DD-PBE0's 12 and 15% off (root mean squares). What follows is of the same method in oxides of In, Ga and Zn alone. We found no measured thermodynamic level or formation energy of this defect in an amorphous film, so those and their trends with composition are unchecked. r²SCAN and HSE06 make H a shallow donor in crystalline ZnO, In₂O₃ and β-Ga₂O₃, as H or muonium is observed to be, while DD-PBE0 and HISS put its (+1/−1) level 0.3 eV under β-Ga₂O₃'s conduction edge. In dense amorphous InGaZnO₄ each method makes the lowest H⁺ stabler than the lowest H⁻ up to the conduction edge, in all eight cells, and in HSE06 no neutral atom was stable at any of 58 sites, as measured carriers and muons imply. A hydroxyl beside two trapped electrons, which was searched after that check, is stabler than the cell's lowest H⁺ at the edge in one of them in DD-PBE0 and HISS, and in none in r²SCAN or HSE06. With no bar set, H⁻'s filled level there (at the 50 or so sites where it stood out from the valence band) was on average 27% shallower in HSE06 than a measured state that grows with H but may be OH's, and 3 to 6% deeper in HISS and DD-PBE0. Five of hydrogen's harmonic wavenumbers in crystalline ZnO and In₂O₃ were 5.3% from measured ones in r²SCAN (root mean square, with the stretches' anharmonicity taken out), which just misses our bar of 5%. HSE06's gap of amorphous InGaZnO₄ is 21% under measured ones, and DD-PBE0's and HISS's are 8 to 9% over."], "members": [{"member": "cell 1, site 113", "r²SCAN": -1.44, "HSE06": -1.4, "DD-PBE0": -1.39, "HISS": -1.35, "HSE06, relaxed": -1.38}, {"member": "cell 1, site 123", "note": "Its trapped form is shallow in r²SCAN.", "r²SCAN": -0.45, "HSE06": -0.45, "DD-PBE0": -0.43, "HISS": -0.17, "HSE06, relaxed": -0.46}, {"member": "cell 1, site 71", "r²SCAN": -0.38, "HSE06": -0.36, "DD-PBE0": -0.35, "HISS": -0.16, "HSE06, relaxed": -0.35}, {"member": "cell 2, site 132", "note": "Its trapped form is shallow in r²SCAN.", "r²SCAN": -0.62, "HSE06": -0.93, "DD-PBE0": -0.92, "HISS": -0.94, "HSE06, relaxed": -0.98}, {"member": "cell 2, site 144", "note": "Its trapped form is shallow in r²SCAN.", "r²SCAN": -0.85, "HSE06": -0.93, "DD-PBE0": -0.91, "HISS": -0.82}, {"member": "cell 2, site 88", "note": "Its trapped form is shallow in r²SCAN.", "r²SCAN": -0.89, "HSE06": -0.99, "DD-PBE0": -0.99, "HISS": -0.96, "HSE06, relaxed": -0.99}, {"member": "cell 3, site 141", "note": "Its trapped form is shallow in r²SCAN.", "r²SCAN": -0.57, "HSE06": -0.51, "DD-PBE0": -0.5, "HISS": -0.15, "HSE06, relaxed": -0.52}, {"member": "cell 3, site 88", "note": "Its trapped form is shallow in r²SCAN.", "r²SCAN": -0.46, "HSE06": -0.52, "DD-PBE0": -0.52, "HISS": -0.5, "HSE06, relaxed": -0.54}, {"member": "cell 3, site 96", "note": "Its trapped form is shallow in r²SCAN.", "r²SCAN": -0.89, "HSE06": -1.24, "DD-PBE0": -1.23, "HISS": -1.36, "HSE06, relaxed": -1.27}, {"member": "cell 4, site 110", "note": "Its trapped form is shallow in r²SCAN.", "r²SCAN": -0.17, "HSE06": -0.3, "HISS": -0.18}, {"member": "cell 4, site 136", "note": "Its trapped form is shallow in r²SCAN.", "r²SCAN": -0.21, "HSE06": -0.46, "DD-PBE0": -0.45, "HISS": -0.54, "HSE06, relaxed": -0.48}, {"member": "cell 4, site 62", "r²SCAN": -0.58, "HSE06": -0.79, "DD-PBE0": -0.78, "HISS": -0.81, "HSE06, relaxed": -0.79}, {"member": "cell 5, site 111", "note": "Its trapped form is shallow in r²SCAN.", "r²SCAN": -0.92, "HSE06": -1.08, "DD-PBE0": -1.06, "HISS": -1.01, "HSE06, relaxed": -1.09}, {"member": "cell 5, site 127", "note": "Its trapped form is shallow in r²SCAN.", "r²SCAN": -0.31, "HSE06": -0.36, "DD-PBE0": -0.34, "HISS": -0.03}, {"member": "cell 5, site 93", "note": "Its trapped form is shallow in r²SCAN.", "r²SCAN": -0.94, "HSE06": -1.06, "DD-PBE0": -1.04, "HISS": -0.91, "HSE06, relaxed": -1.09}, {"member": "cell 6, site 104", "note": "Its trapped form is shallow in r²SCAN.", "r²SCAN": -0.14, "HSE06": -0.16, "DD-PBE0": -0.16, "HISS": -0.05, "HSE06, relaxed": -0.17}, {"member": "cell 6, site 115", "r²SCAN": -0.06, "HSE06": -0.06, "DD-PBE0": -0.06, "HISS": 0.07, "HSE06, relaxed": -0.09}, {"member": "cell 6, site 136", "r²SCAN": -0.67, "HSE06": -0.76, "DD-PBE0": -0.75, "HISS": -0.62, "HSE06, relaxed": -0.77}]}, {"quantity": "the barrier of the lowest hop found at charge +1 (the proton moves to another O), in eV", "methods_and_checks": ["Plane-wave PAW DFT, in periodic amorphous cells of 52 to 72 metal atoms that a learned potential quenched and r²SCAN relaxed. r²SCAN found the structures, and the hybrids are single points there. DD-PBE0 has 1/ε∞ of exact exchange, and HISS is a double range-separated hybrid. \"HSE06, relaxed\" is no single point, but has each structure converged again in HSE06. At each charge DFT relaxed starting structures about the site, and for a full shell that stayed there a learned potential proposed more. The lowest form at the site was taken, which needn't be the lowest in the cell. Where hops were searched, it then settled, step by step, into any lower minimum that it reaches with its electrons kept, either over less than 0.2 eV or, if that minimum is no hop away, by a way no higher than its lowest hop. Values are for the settled form unless they say otherwise. H was searched throughout one sphere, of radius 3.5 Å about an O, so its forms lie at different places. At +1 it's a hydroxyl. At −1 it was searched as H⁻ on metal, and separately as a hydroxyl beside two electrons that metals trap within 4.2 Å of the H, and a level takes the lower of those in each method unless it says otherwise. That second search mostly began by drawing two metals together as the O between them made way, or by making room for a lone pair on any Sn, Sb or Ge. It had no learned potential, hops or settling, so how fast its form arises is unknown, and charge 0 wasn't started from it. A hop moves an O or H by over 1.5 Å to another site, or changes what an H is bonded to. It keeps any trapped electrons at every minimum and saddle on its way, and in r²SCAN has a barrier back of at least 0.15 eV. Its barrier is r²SCAN's highest saddle over the start, with no zero-point energy or correction for images. Where it has several, those within 0.1 eV of that one were tested too, and some lower ones, as where its prefactor is large. Its rate adds the waiting time over any of them that lengthens the wait by a quarter or more in some method. An untested one may still be the slowest. A rate is along that one way, and counts no time in any minimum but the start. A hop's end may fall further. A single hop may be undone, so these aren't the activation energies of diffusion. A hop is a site's lowest of its sort in r²SCAN, even where the defect would sooner ionise. A site has no value where none of that sort was converged, and may have none where its search suggests a lower one, so those that have one needn't be typical. Nor has it one in a method in which the hop is shallow, with a filled level at its start or a counted saddle over the conduction edge or within 0.3 eV of it. A random sample of defects was repeated, across some tens of amorphous oxides of In or Sn with various other cations. Against the RPA at the same structures, 227 barriers differed by 14% of their mean in r²SCAN, 8% in HSE06, 7% in DD-PBE0 and 18% in HISS (root mean squares). On average r²SCAN's were 7% lower, and HISS's 7% higher. The following tests are of the same methods in amorphous In–Ga–Zn oxides, and not in this film. Converged again in cells eight times as large, in r²SCAN at the lower cutoff, 61 barriers moved by 0.10 eV (root mean square; 12% of their mean), and most where the defect rearranges the film widely. Nine more had saddles whose filled level lay over r²SCAN's conduction edge or within 0.3 eV of it, and at least four of those ionised. Even with their electrons kept at the defect, the nine fell by 25% on average (17% in HSE06 at those structures), and two by over 75%. Nothing that this method gives for defects in this film has been checked against measurements. Against six measured amorphous oxides with Sn or Mg, HSE06's gaps were on average 31% too narrow, and HISS's and DD-PBE0's 12 and 15% off (root mean squares). What follows is of the same method in oxides of In, Ga and Zn alone. We found no measurement of single hops in a film, or of H⁻'s, so only H⁺'s long-range diffusion was tested. For H⁺ in crystalline In₂O₃, HSE06's diffusivity at 450 °C was 6 times the measured one, within our bar of 30 times, but its activation energy was 44% (0.21 eV) too high, which misses our bar of 25%. In amorphous InGaZnO₄, HSE06's diffusivity (a geometric mean of eight cells) was off from four measured ones by a factor of 12 (from the logarithms' root mean square), within the bar of 30, being about 12 times too low at 100 °C and 19 times too high at 400. Its activation energy was 54% (0.44 eV) over the slope through those four, which misses the bar of 25%, and the other methods' were 46 to 68% over. The search was widened after the first comparison, in which HSE06 had a factor of 14 and 61%. The four are from one study, by way of a later paper's figure, of films rich in H whose ratio we took to be 1:1:1, and don't lie on one line: deuterium's slope up to 200 °C is 0.89 eV, and H's from 300 °C is 1.29. In crystalline ZnO, where we set no bar as measured slopes disagree, HSE06's diffusivity at 300 °C was about 85 times two measured ones, which traps may lower. Models of films' anneals and transistors' drift that were built on like calculations have missed their tests against measurements."], "members": [{"member": "cell 1, site 113", "note": "Its own metals are InSnZn.", "r²SCAN": 0.51, "HSE06": 0.56, "DD-PBE0": 0.57, "HISS": 0.65, "HSE06, relaxed": 0.56}, {"member": "cell 1, site 123", "note": "Its own metals are In2.", "r²SCAN": 0.9, "HSE06": 0.91, "DD-PBE0": 0.91, "HISS": 0.9, "HSE06, relaxed": 0.91}, {"member": "cell 2, site 132", "note": "Its own metals are In2.", "r²SCAN": 0.53, "HSE06": 0.51, "DD-PBE0": 0.51, "HISS": 0.48, "HSE06, relaxed": 0.5}, {"member": "cell 2, site 144", "note": "Its own metals are In2Sn.", "HSE06": 0.27, "DD-PBE0": 0.28, "HISS": 0.31, "HSE06, relaxed": 0.26}, {"member": "cell 2, site 88", "note": "Its own metals are InSn.", "r²SCAN": 0.75, "HSE06": 0.77, "DD-PBE0": 0.78, "HISS": 0.88, "HSE06, relaxed": 0.77}, {"member": "cell 3, site 141", "note": "Its own metals are In2Zn.", "r²SCAN": 0.54, "HSE06": 0.54, "DD-PBE0": 0.55, "HISS": 0.64, "HSE06, relaxed": 0.55}, {"member": "cell 3, site 88", "note": "Its own metals are In2Zn.", "r²SCAN": 0.34, "HSE06": 0.41, "DD-PBE0": 0.41, "HISS": 0.54, "HSE06, relaxed": 0.41}, {"member": "cell 3, site 96", "note": "Its own metals are InSnZn.", "r²SCAN": 0.69, "HSE06": 0.68, "DD-PBE0": 0.68, "HISS": 0.72, "HSE06, relaxed": 0.68}, {"member": "cell 4, site 110", "note": "Its own metals are InSnZn.", "r²SCAN": 0.42, "HSE06": 0.4, "DD-PBE0": 0.4, "HISS": 0.45, "HSE06, relaxed": 0.41}, {"member": "cell 4, site 136", "note": "Its own metals are In2.", "r²SCAN": 0.6, "HSE06": 0.66, "DD-PBE0": 0.66, "HISS": 0.76, "HSE06, relaxed": 0.66}, {"member": "cell 4, site 62", "note": "Its own metals are InSnZn.", "r²SCAN": 0.51, "HSE06": 0.54, "DD-PBE0": 0.54, "HISS": 0.58, "HSE06, relaxed": 0.53}, {"member": "cell 5, site 111", "note": "Its own metals are SnZn2.", "r²SCAN": 0.21, "HSE06": 0.24, "DD-PBE0": 0.23, "HISS": 0.23, "HSE06, relaxed": 0.23}, {"member": "cell 5, site 127", "note": "Its own metals are In2Zn.", "r²SCAN": 0.63, "HSE06": 0.65, "DD-PBE0": 0.66, "HISS": 0.68, "HSE06, relaxed": 0.67}, {"member": "cell 5, site 93", "note": "Its own metals are In2Zn.", "r²SCAN": 0.48, "DD-PBE0": 0.3, "HSE06, relaxed": 0.3}, {"member": "cell 6, site 104", "note": "Its own metals are InZn2.", "r²SCAN": 0.54, "HSE06": 0.61, "DD-PBE0": 0.61, "HISS": 0.66, "HSE06, relaxed": 0.61}, {"member": "cell 6, site 115", "note": "Its own metals are InZn2.", "r²SCAN": 0.91, "HSE06": 0.98, "DD-PBE0": 0.98, "HISS": 1.05}, {"member": "cell 6, site 136", "note": "Its own metals are In2Sn.", "r²SCAN": 0.99, "HSE06": 0.97, "DD-PBE0": 0.98, "HISS": 1.05, "HSE06, relaxed": 0.96}]}, {"quantity": "the barrier of the lowest hop found at charge −1 (H moves among the metals), in eV", "methods_and_checks": ["Plane-wave PAW DFT, in periodic amorphous cells of 52 to 72 metal atoms that a learned potential quenched and r²SCAN relaxed. r²SCAN found the structures, and the hybrids are single points there. DD-PBE0 has 1/ε∞ of exact exchange, and HISS is a double range-separated hybrid. \"HSE06, relaxed\" is no single point, but has each structure converged again in HSE06. At each charge DFT relaxed starting structures about the site, and for a full shell that stayed there a learned potential proposed more. The lowest form at the site was taken, which needn't be the lowest in the cell. Where hops were searched, it then settled, step by step, into any lower minimum that it reaches with its electrons kept, either over less than 0.2 eV or, if that minimum is no hop away, by a way no higher than its lowest hop. Values are for the settled form unless they say otherwise. H was searched throughout one sphere, of radius 3.5 Å about an O, so its forms lie at different places. At +1 it's a hydroxyl. At −1 it was searched as H⁻ on metal, and separately as a hydroxyl beside two electrons that metals trap within 4.2 Å of the H, and a level takes the lower of those in each method unless it says otherwise. That second search mostly began by drawing two metals together as the O between them made way, or by making room for a lone pair on any Sn, Sb or Ge. It had no learned potential, hops or settling, so how fast its form arises is unknown, and charge 0 wasn't started from it. A hop moves an O or H by over 1.5 Å to another site, or changes what an H is bonded to. It keeps any trapped electrons at every minimum and saddle on its way, and in r²SCAN has a barrier back of at least 0.15 eV. Its barrier is r²SCAN's highest saddle over the start, with no zero-point energy or correction for images. Where it has several, those within 0.1 eV of that one were tested too, and some lower ones, as where its prefactor is large. Its rate adds the waiting time over any of them that lengthens the wait by a quarter or more in some method. An untested one may still be the slowest. A rate is along that one way, and counts no time in any minimum but the start. A hop's end may fall further. A single hop may be undone, so these aren't the activation energies of diffusion. A hop is a site's lowest of its sort in r²SCAN, even where the defect would sooner ionise. A site has no value where none of that sort was converged, and may have none where its search suggests a lower one, so those that have one needn't be typical. Nor has it one in a method in which the hop is shallow, with a filled level at its start or a counted saddle over the conduction edge or within 0.3 eV of it. A random sample of defects was repeated, across some tens of amorphous oxides of In or Sn with various other cations. Against the RPA at the same structures, 227 barriers differed by 14% of their mean in r²SCAN, 8% in HSE06, 7% in DD-PBE0 and 18% in HISS (root mean squares). On average r²SCAN's were 7% lower, and HISS's 7% higher. The following tests are of the same methods in amorphous In–Ga–Zn oxides, and not in this film. Converged again in cells eight times as large, in r²SCAN at the lower cutoff, 61 barriers moved by 0.10 eV (root mean square; 12% of their mean), and most where the defect rearranges the film widely. Nine more had saddles whose filled level lay over r²SCAN's conduction edge or within 0.3 eV of it, and at least four of those ionised. Even with their electrons kept at the defect, the nine fell by 25% on average (17% in HSE06 at those structures), and two by over 75%. Nothing that this method gives for defects in this film has been checked against measurements. Against six measured amorphous oxides with Sn or Mg, HSE06's gaps were on average 31% too narrow, and HISS's and DD-PBE0's 12 and 15% off (root mean squares). What follows is of the same method in oxides of In, Ga and Zn alone. We found no measurement of single hops in a film, or of H⁻'s, so only H⁺'s long-range diffusion was tested. For H⁺ in crystalline In₂O₃, HSE06's diffusivity at 450 °C was 6 times the measured one, within our bar of 30 times, but its activation energy was 44% (0.21 eV) too high, which misses our bar of 25%. In amorphous InGaZnO₄, HSE06's diffusivity (a geometric mean of eight cells) was off from four measured ones by a factor of 12 (from the logarithms' root mean square), within the bar of 30, being about 12 times too low at 100 °C and 19 times too high at 400. Its activation energy was 54% (0.44 eV) over the slope through those four, which misses the bar of 25%, and the other methods' were 46 to 68% over. The search was widened after the first comparison, in which HSE06 had a factor of 14 and 61%. The four are from one study, by way of a later paper's figure, of films rich in H whose ratio we took to be 1:1:1, and don't lie on one line: deuterium's slope up to 200 °C is 0.89 eV, and H's from 300 °C is 1.29. In crystalline ZnO, where we set no bar as measured slopes disagree, HSE06's diffusivity at 300 °C was about 85 times two measured ones, which traps may lower. Models of films' anneals and transistors' drift that were built on like calculations have missed their tests against measurements."], "members": [{"member": "cell 1, site 113", "note": "Its own metals are In.", "r²SCAN": 0.38, "HSE06": 0.36, "DD-PBE0": 0.36, "HSE06, relaxed": 0.35}, {"member": "cell 1, site 123", "note": "Its own metals are InZn.", "r²SCAN": 0.79, "HSE06": 0.87, "DD-PBE0": 0.87, "HISS": 1.05, "HSE06, relaxed": 0.87}, {"member": "cell 1, site 71", "note": "Its own metals are In2. In r²SCAN it would probably ionise first.", "HSE06": 1.68, "DD-PBE0": 1.69, "HISS": 1.94, "HSE06, relaxed": 1.68}, {"member": "cell 2, site 132", "note": "Its own metals are InZn.", "r²SCAN": 0.73, "HSE06": 0.65, "DD-PBE0": 0.66, "HISS": 0.66}, {"member": "cell 2, site 144", "note": "Its own metals are In2.", "HSE06": 1.25, "DD-PBE0": 1.26, "HISS": 1.42, "HSE06, relaxed": 1.24}, {"member": "cell 2, site 88", "note": "Its own metals are SnZn.", "r²SCAN": 0.31, "HSE06": 0.2, "DD-PBE0": 0.2, "HISS": 0.11, "HSE06, relaxed": 0.22}, {"member": "cell 3, site 141", "note": "Its own metals are Zn2.", "r²SCAN": 0.53, "HSE06": 0.68, "DD-PBE0": 0.69, "HISS": 1.02, "HSE06, relaxed": 0.67}, {"member": "cell 3, site 88", "note": "Its own metals are In3.", "r²SCAN": 0.79, "HSE06": 0.84, "DD-PBE0": 0.84, "HISS": 0.88, "HSE06, relaxed": 0.83}, {"member": "cell 3, site 96", "note": "Its own metals are InZn.", "HSE06": 0.82, "DD-PBE0": 0.83, "HISS": 0.84, "HSE06, relaxed": 0.81}, {"member": "cell 4, site 110", "note": "Its own metals are In2. In r²SCAN it would probably ionise first.", "HSE06": 1.04, "DD-PBE0": 1.04, "HISS": 1.29, "HSE06, relaxed": 1.02}, {"member": "cell 4, site 136", "note": "Its own metals are InSn.", "r²SCAN": 0.38, "HSE06": 0.33, "DD-PBE0": 0.33, "HISS": 0.26, "HSE06, relaxed": 0.31}, {"member": "cell 4, site 62", "note": "Its own metals are InSn.", "r²SCAN": 0.4, "HSE06": 0.32, "DD-PBE0": 0.32, "HISS": 0.32, "HSE06, relaxed": 0.33}, {"member": "cell 5, site 111", "note": "Its own metals are In2.", "r²SCAN": 0.39, "HSE06": 0.36, "HISS": 0.38, "HSE06, relaxed": 0.39}, {"member": "cell 5, site 127", "note": "Its own metals are Zn2.", "DD-PBE0": 0.3}, {"member": "cell 5, site 93", "note": "Its own metals are In2.", "r²SCAN": 0.52, "HSE06": 0.54, "DD-PBE0": 0.54, "HISS": 0.58, "HSE06, relaxed": 0.52}, {"member": "cell 6, site 104", "note": "Its own metals are SnZn. In r²SCAN it would probably ionise first.", "HSE06": 2.09, "DD-PBE0": 2.11, "HISS": 2.43, "HSE06, relaxed": 2.06}, {"member": "cell 6, site 115", "note": "Its own metals are InZn. In r²SCAN it would probably ionise first.", "r²SCAN": 1.33, "HSE06": 1.28, "DD-PBE0": 1.28, "HISS": 1.3, "HSE06, relaxed": 1.28}, {"member": "cell 6, site 136", "note": "Its own metals are InSn.", "r²SCAN": 1.01, "HSE06": 0.91, "DD-PBE0": 0.92, "HISS": 1.0, "HSE06, relaxed": 0.91}]}, {"quantity": "the barrier of the lowest hop found at charge −1 (from H on metal to a hydroxyl), in eV", "methods_and_checks": ["Plane-wave PAW DFT, in periodic amorphous cells of 52 to 72 metal atoms that a learned potential quenched and r²SCAN relaxed. r²SCAN found the structures, and the hybrids are single points there. DD-PBE0 has 1/ε∞ of exact exchange, and HISS is a double range-separated hybrid. \"HSE06, relaxed\" is no single point, but has each structure converged again in HSE06. At each charge DFT relaxed starting structures about the site, and for a full shell that stayed there a learned potential proposed more. The lowest form at the site was taken, which needn't be the lowest in the cell. Where hops were searched, it then settled, step by step, into any lower minimum that it reaches with its electrons kept, either over less than 0.2 eV or, if that minimum is no hop away, by a way no higher than its lowest hop. Values are for the settled form unless they say otherwise. H was searched throughout one sphere, of radius 3.5 Å about an O, so its forms lie at different places. At +1 it's a hydroxyl. At −1 it was searched as H⁻ on metal, and separately as a hydroxyl beside two electrons that metals trap within 4.2 Å of the H, and a level takes the lower of those in each method unless it says otherwise. That second search mostly began by drawing two metals together as the O between them made way, or by making room for a lone pair on any Sn, Sb or Ge. It had no learned potential, hops or settling, so how fast its form arises is unknown, and charge 0 wasn't started from it. A hop moves an O or H by over 1.5 Å to another site, or changes what an H is bonded to. It keeps any trapped electrons at every minimum and saddle on its way, and in r²SCAN has a barrier back of at least 0.15 eV. Its barrier is r²SCAN's highest saddle over the start, with no zero-point energy or correction for images. Where it has several, those within 0.1 eV of that one were tested too, and some lower ones, as where its prefactor is large. Its rate adds the waiting time over any of them that lengthens the wait by a quarter or more in some method. An untested one may still be the slowest. A rate is along that one way, and counts no time in any minimum but the start. A hop's end may fall further. A single hop may be undone, so these aren't the activation energies of diffusion. A hop is a site's lowest of its sort in r²SCAN, even where the defect would sooner ionise. A site has no value where none of that sort was converged, and may have none where its search suggests a lower one, so those that have one needn't be typical. Nor has it one in a method in which the hop is shallow, with a filled level at its start or a counted saddle over the conduction edge or within 0.3 eV of it. A random sample of defects was repeated, across some tens of amorphous oxides of In or Sn with various other cations. Against the RPA at the same structures, 227 barriers differed by 14% of their mean in r²SCAN, 8% in HSE06, 7% in DD-PBE0 and 18% in HISS (root mean squares). On average r²SCAN's were 7% lower, and HISS's 7% higher. The following tests are of the same methods in amorphous In–Ga–Zn oxides, and not in this film. Converged again in cells eight times as large, in r²SCAN at the lower cutoff, 61 barriers moved by 0.10 eV (root mean square; 12% of their mean), and most where the defect rearranges the film widely. Nine more had saddles whose filled level lay over r²SCAN's conduction edge or within 0.3 eV of it, and at least four of those ionised. Even with their electrons kept at the defect, the nine fell by 25% on average (17% in HSE06 at those structures), and two by over 75%. Nothing that this method gives for defects in this film has been checked against measurements. Against six measured amorphous oxides with Sn or Mg, HSE06's gaps were on average 31% too narrow, and HISS's and DD-PBE0's 12 and 15% off (root mean squares). What follows is of the same method in oxides of In, Ga and Zn alone. We found no measurement of single hops in a film, or of H⁻'s, so only H⁺'s long-range diffusion was tested. For H⁺ in crystalline In₂O₃, HSE06's diffusivity at 450 °C was 6 times the measured one, within our bar of 30 times, but its activation energy was 44% (0.21 eV) too high, which misses our bar of 25%. In amorphous InGaZnO₄, HSE06's diffusivity (a geometric mean of eight cells) was off from four measured ones by a factor of 12 (from the logarithms' root mean square), within the bar of 30, being about 12 times too low at 100 °C and 19 times too high at 400. Its activation energy was 54% (0.44 eV) over the slope through those four, which misses the bar of 25%, and the other methods' were 46 to 68% over. The search was widened after the first comparison, in which HSE06 had a factor of 14 and 61%. The four are from one study, by way of a later paper's figure, of films rich in H whose ratio we took to be 1:1:1, and don't lie on one line: deuterium's slope up to 200 °C is 0.89 eV, and H's from 300 °C is 1.29. In crystalline ZnO, where we set no bar as measured slopes disagree, HSE06's diffusivity at 300 °C was about 85 times two measured ones, which traps may lower. Models of films' anneals and transistors' drift that were built on like calculations have missed their tests against measurements."], "members": [{"member": "cell 2, site 132", "note": "Its own metals are InZn.", "HSE06": 0.71, "DD-PBE0": 0.72, "HISS": 0.91, "HSE06, relaxed": 0.71}, {"member": "cell 2, site 88", "note": "Its own metals are SnZn.", "HSE06": 0.59, "DD-PBE0": 0.6, "HISS": 0.71, "HSE06, relaxed": 0.59}, {"member": "cell 5, site 111", "note": "Its own metals are In2.", "HSE06": 0.94, "DD-PBE0": 0.96, "HISS": 1.06, "HSE06, relaxed": 0.94}, {"member": "cell 5, site 93", "note": "Its own metals are In2.", "HSE06": 0.78, "DD-PBE0": 0.79, "HISS": 1.06, "HSE06, relaxed": 0.78}, {"member": "cell 6, site 104", "note": "Its own metals are SnZn. In r²SCAN it would probably ionise first.", "r²SCAN": 1.37, "HSE06": 1.45, "DD-PBE0": 1.46, "HISS": 1.72, "HSE06, relaxed": 1.44}, {"member": "cell 6, site 136", "note": "Its own metals are InSn.", "HSE06": 0.58, "DD-PBE0": 0.6, "HISS": 0.72, "HSE06, relaxed": 0.58}], "agreement": {"margin": 0.05, "all methods": {"on_each_member's_sign": {"agree": 6, "disagree": 0}, "on_each_pair's_order": {"agree": 13, "disagree": 0, "too_close_to_tell": 2}}, "DD-PBE0 against HSE06": {"on_each_member's_sign": {"agree": 6, "disagree": 0}, "on_each_pair's_order": {"agree": 14, "disagree": 0, "too_close_to_tell": 1}, "mean_difference": 0.0133, "mean_absolute_difference_as_percent_of_the_mean_size": 1.6, "mean_absolute_difference_in_changes_between_members_as_percent_of_their_mean_size": 1.5}, "HISS against HSE06": {"on_each_member's_sign": {"agree": 6, "disagree": 0}, "on_each_pair's_order": {"agree": 13, "disagree": 0, "too_close_to_tell": 2}, "mean_difference": 0.188, "mean_absolute_difference_as_percent_of_the_mean_size": 22.4, "mean_absolute_difference_in_changes_between_members_as_percent_of_their_mean_size": 23.9}, "HSE06, relaxed against HSE06": {"on_each_member's_sign": {"agree": 6, "disagree": 0}, "on_each_pair's_order": {"agree": 14, "disagree": 0, "too_close_to_tell": 1}, "mean_difference": -0.00167, "mean_absolute_difference_as_percent_of_the_mean_size": 0.2, "mean_absolute_difference_in_changes_between_members_as_percent_of_their_mean_size": 0.9}}}]}